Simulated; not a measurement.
{"formula": "GdBi3Cr4O12", "space_group": "Pm", "property": "Mössbauer parameters", "of": {"nucleus": "155Gd"}, "method": {"name": "r²SCAN", "program": "dft", "known_error": "In our tests its isomer shifts missed 17 measured ones by 0.02 mm/s on average, of a range of 0.7."}, "notes": ["The parameters are for atoms at rest. Velocities are for the γ ray of 86.5 keV. They are calculated without the U, on the structure and in the magnetic order that r²SCAN+U gave. The coupling is eQVzz, for the ground level's tabulated quadrupole moment Q of +1270 mb (Stone, IAEA, INDC(NDS)-0833, 2021).", "The isomer shift is against a source in SmPd₃, from the density at the nucleus by a straight line that is fitted to the measured shifts of 17 sites. Thirteen of those sites are in closely related silicides, and none is in an oxide. In our tests on three metals, Vzz was 0.4 to 1.6 times the measured one.", "Spin–orbit coupling is left out, which can move the gradients at and beside Gd and Bi. In our tests it moved some heavy elements' by next to nothing, and Bi's in Bi₂Se₃ by over half.", "The gradients are those of the magnetic state, whose order, uneven filling of the orbitals or slight distortion can give a site a gradient or an asymmetry that the structure's symmetry forbids.", "The remaining notes are on the crystal's structure and ground state.", "In our tests on oxides, the gap in r²SCAN with a U missed measured ones by 0.5 eV on average, and was about as often too wide as too narrow.", "With spin–orbit coupling a gap in r²SCAN+U is usually too narrow, so it needn't be nearer the real one than the gap without.", "r²SCAN+U can choose the wrong magnetic order, or give one to a crystal that really has none."], "caution": "The crystal's structure or ground state is in some doubt; see the notes after the results.", "structure": {"cell": {"a": 5.383, "b": 7.712, "c": 5.564, "beta": 90.01}, "sites": [["Gd", "1a", -0.0005, 0, -0.0012], ["Bi", "1a", 0.4767, 0, 0.4934], ["Bi", "1b", 0.4962, 0.5, 0.3952], ["Bi", "1b", 0.979, 0.5, 0.8964], ["Cr", "2c", 0.4853, 0.2478, 0.9416], ["Cr", "2c", 0.9858, 0.2485, 0.4426], ["O", "1a", 0.5799, 0, 0.9188], ["O", "1a", 0.8969, 0, 0.413], ["O", "1b", 0.0758, 0.5, 0.4655], ["O", "1b", 0.3969, 0.5, 0.9649], ["O", "2c", 0.183, 0.2022, 0.7412], ["O", "2c", 0.2787, 0.2004, 0.2324], ["O", "2c", 0.6829, 0.2922, 0.6426], ["O", "2c", 0.7881, 0.2897, 0.1432]], "relaxed_in": "r²SCAN+U (U = 1 eV on Cr)", "starting_structure": "a guess, made by putting other elements into another crystal's structure, and relaxing or resizing it with learned potentials"}, "values": {"sites": {"Gd": {"isomer_shift_mm_per_s": 0.56, "quadrupole_coupling_mm_per_s": -5.04, "Vzz_1e21_V_per_m2": -11.5, "asymmetry": 0.45, "Vzz_axis": "at 59° to its shortest bond (to O)"}}}, "ground_state": {"method": "r²SCAN+U", "program": "dft", "energy_above_hull_meV_per_atom": 17, "magnetic_order": "ferrimagnetic", "kind_of_order_is_decided_in_this_method": false}, "notes_on_the_results": {"notes": ["No hyperfine field is given, since in our tests at Eu and Gd its contact part was 3 to 8 times the whole measured field.", "The remaining notes are on the crystal's structure and ground state.", "The magnetic order is undecided, since most of the net moment is that of Gd spins, alone or in chains or layers, on which the other spins' couplings largely cancel, and no order was obtained that differs only in that these alternate."]}, "run_times": {"this_property": ["r²SCAN single point, 2 runs (20 atoms, spin-polarised): 7 s (36 k-points) and 77 s (180 k-points) on 16 vCPUs.", "r²SCAN single point with electric field gradients (20 atoms, 180 k-points, spin-polarised): 4.5 min on 16 vCPUs (Intel Xeon).", "Together these used 94 vCPU-minutes."]}}